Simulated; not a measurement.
{"material": "amorphous Nb₀.₉Mg₀.₁O₂.₀₁N₀.₂₂ on GaN", "family": "amorphous insulators on GaN and silicon carbide", "design": {"channel": "GaN", "host": "Nb", "guest": "Mg", "share": 0.1, "nitrogen": 0.1}, "what": "one periodic stack of amorphous Nb₀.₉Mg₀.₁O₂.₀₁N₀.₂₂ and GaN(0001), with two interfaces", "formula": "Ga120Mg3Nb30H18N128O75", "method": "Quenched from the melt with the learned potential PET-MAD, and partly relaxed in r²SCAN with the channel's inner planes held. The barriers use this stack's line-up, HSE06 edges for the channel, and dielectric-dependent PBE0 edges for the vibrating glass. The channel is two mirrored halves, whose backs are capped with hydrogen and face each other across a gap.", "check_against_measurements": {"summary": "Barriers for holes were compared with 18 photoemission values from three groups, mostly of simple oxides on GaN. A change of insulator within one group's values was 0.63 eV off, against 1.03 eV for predicting no change, but among the metal oxides alone it was hardly better than predicting no change. Barriers for electrons failed the same check (1.6 eV off, no better than no change), and oxynitrides, the interface's own dipole and the other properties are unchecked.", "properties": {"barrier for holes": {"bar": "missed, with an error in a change of 0.63 eV, where 0.5 was allowed and predicting no change gives 1.03", "least_change_taken_as_resolved": "0.65 eV"}}, "failed": {"barrier for electrons": "an error in a change of 1.63 eV, against a bar of 0.50 and 1.60 for predicting no change"}}, "known_limit": "Against 12 measured cases on GaN and SiC, ten of this method's conduction edges were within about 0.8 eV, as often high as low. MgO's was about 3 eV too low, and that of an oxide of Al and Ti 1.5 eV too high. So a change in the barrier for electrons between insulators was no better than predicting none.", "caveats": ["By our own rule, a cell is partly crystallised if its cations' strongest Bragg peak is over half a perfect crystal's. Glassy ones have 0.15 to 0.4 of it, and some lie between.", "The hybrid's gaps of these glasses can miss those of real films by about 2 eV either way. Silica's is 9.9 eV against a measured 8.9 (Afanas'ev and Stesmans, 2000), and MgO's barriers on GaN are 2.3 eV for holes and 0.1 for electrons, against a measured 1.2 and 2.8 (Supardan and colleagues, 2019)."], "quench_ps": 13.8, "partly_crystallised": false, "strongest_bragg_peak_of_the_cations": 0.353, "barriers_ev": {"electrons": 0.299, "holes": 0.928}, "r2scan_gap_at_one_k_point_ev": 2.206, "largest_force_left_ev_angstrom": 0.071, "structure_from_learned_potential": {"lattice_angstrom": [[9.567, 5.524, 0.0], [-9.567, 5.524, 0.0], [0.0, 0.0, 49.229]], "sites_fractional": [["Ga", 0.0017, 0.5045, 0.5705], ["Ga", 0.1684, 0.8365, 0.5688], ["Ga", 0.0007, 0.0052, 0.5689], ["Ga", 0.1693, 0.3377, 0.5696], ["Ga", 0.3311, 0.6681, 0.5696], ["Ga", 0.3319, 0.1675, 0.5691], ["Ga", 0.5004, 0.5055, 0.5709], ["Ga", 0.6704, 0.8356, 0.5698], ["Ga", 0.5019, 0.005, 0.5683], ["Ga", 0.6692, 0.3368, 0.5687], ["Ga", 0.83, 0.6649, 0.5714], ["Ga", 0.8325, 0.1687, 0.5694], ["N", 0.1672, 0.6695, 0.556], ["N", 0.334, 0.0031, 0.5561], ["N", 0.1669, 0.1696, 0.5559], ["N", 0.3354, 0.5042, 0.5564], ["N", 0.5015, 0.8351, 0.558], ["N", 0.4999, 0.3371, 0.5581], ["N", 0.6674, 0.668, 0.5569], ["N", 0.8335, 0.0031, 0.5562], ["N", 0.6693, 0.171, 0.5555], ["N", 0.8349, 0.5039, 0.5565], ["N", 0.9975, 0.8342, 0.5584], ["N", 0.0005, 0.336, 0.5577], ["Ga", 0.1666, 0.6665, 0.5169], ["Ga", 0.3333, 0.0004, 0.5168], ["Ga", 0.1666, 0.1672, 0.5168], ["Ga", 0.3339, 0.5005, 0.5172], ["Ga", 0.5002, 0.8331, 0.5175], ["Ga", 0.5001, 0.3342, 0.5176], ["Ga", 0.6669, 0.6665, 0.5175], ["Ga", 0.8332, 0.0004, 0.5169], ["Ga", 0.6676, 0.1675, 0.5166], ["Ga", 0.834, 0.501, 0.5172], ["Ga", 0.9989, 0.8328, 0.5177], ["Ga", 0.0002, 0.3339, 0.5176], ["N", 0.0, 0.5, 0.5042], ["N", 0.1667, 0.8333, 0.5042], ["N", 0.0, 0.0, 0.5042], ["N", 0.1667, 0.3333, 0.5042], ["N", 0.3333, 0.6667, 0.5042], ["N", 0.3333, 0.1667, 0.5042], ["N", 0.5, 0.5, 0.5042], ["N", 0.6667, 0.8333, 0.5042], ["N", 0.5, 0.0, 0.5042], ["N", 0.6667, 0.3333, 0.5042], ["N", 0.8333, 0.6667, 0.5042], ["N", 0.8333, 0.1667, 0.5042], ["Ga", 0.0, 0.5, 0.4644], ["Ga", 0.1667, 0.8333, 0.4644], ["Ga", 0.0, 0.0, 0.4644], ["Ga", 0.1667, 0.3333, 0.4644], ["Ga", 0.3333, 0.6667, 0.4644], ["Ga", 0.3333, 0.1667, 0.4644], ["Ga", 0.5, 0.5, 0.4644], ["Ga", 0.6667, 0.8333, 0.4644], ["Ga", 0.5, 0.0, 0.4644], ["Ga", 0.6667, 0.3333, 0.4644], ["Ga", 0.8333, 0.6667, 0.4644], ["Ga", 0.8333, 0.1667, 0.4644], ["N", 0.1667, 0.6667, 0.4514], ["N", 0.3333, 1.0, 0.4514], ["N", 0.1667, 0.1667, 0.4514], ["N", 0.3333, 0.5, 0.4514], ["N", 0.5, 0.8333, 0.4514], ["N", 0.5, 0.3333, 0.4514], ["N", 0.6667, 0.6667, 0.4514], ["N", 0.8333, 1.0, 0.4514], ["N", 0.6667, 0.1667, 0.4514], ["N", 0.8333, 0.5, 0.4514], ["N", 0.0, 0.8333, 0.4514], ["N", 1.0, 0.3333, 0.4514], ["Ga", 0.1667, 0.6667, 0.4117], ["Ga", 0.3333, 1.0, 0.4117], ["Ga", 0.1667, 0.1667, 0.4117], ["Ga", 0.3333, 0.5, 0.4117], ["Ga", 0.5, 0.8333, 0.4117], ["Ga", 0.5, 0.3333, 0.4117], ["Ga", 0.6667, 0.6667, 0.4117], ["Ga", 0.8333, 1.0, 0.4117], ["Ga", 0.6667, 0.1667, 0.4117], ["Ga", 0.8333, 0.5, 0.4117], ["Ga", 0.0, 0.8333, 0.4117], ["Ga", 1.0, 0.3333, 0.4117], ["N", 0.0, 0.5, 0.3987], ["N", 0.1667, 0.8333, 0.3987], ["N", 0.0, 0.0, 0.3987], ["N", 0.1667, 0.3333, 0.3987], ["N", 0.3333, 0.6667, 0.3987], ["N", 0.3333, 0.1667, 0.3987], ["N", 0.5, 0.5, 0.3987], ["N", 0.6667, 0.8333, 0.3987], ["N", 0.5, 0.0, 0.3987], ["N", 0.6667, 0.3333, 0.3987], ["N", 0.8333, 0.6667, 0.3987], ["N", 0.8333, 0.1667, 0.3987], ["Ga", 0.0, 0.5, 0.3589], ["Ga", 0.1667, 0.8333, 0.3589], ["Ga", 0.0, 0.0, 0.3589], ["Ga", 0.1667, 0.3333, 0.3589], ["Ga", 0.3333, 0.6667, 0.3589], ["Ga", 0.3333, 0.1667, 0.3589], ["Ga", 0.5, 0.5, 0.3589], ["Ga", 0.6667, 0.8333, 0.3589], ["Ga", 0.5, 0.0, 0.3589], ["Ga", 0.6667, 0.3333, 0.3589], ["Ga", 0.8333, 0.6667, 0.3589], ["Ga", 0.8333, 0.1667, 0.3589], ["N", 0.1667, 0.6667, 0.3459], ["N", 0.3333, 1.0, 0.3459], ["N", 0.1667, 0.1667, 0.3459], ["N", 0.3333, 0.5, 0.3459], ["N", 0.5, 0.8333, 0.3459], ["N", 0.5, 0.3333, 0.3459], ["N", 0.6667, 0.6667, 0.3459], ["N", 0.8333, 1.0, 0.3459], ["N", 0.6667, 0.1667, 0.3459], ["N", 0.8333, 0.5, 0.3459], ["N", 0.0, 0.8333, 0.3459], ["N", 1.0, 0.3333, 0.3459], ["H", 0.3333, 1.0, 0.3252], ["H", 0.1667, 0.1667, 0.3252], ["H", 0.3333, 0.5, 0.3252], ["H", 0.5, 0.8333, 0.3252], ["H", 0.6667, 0.6667, 0.3252], ["H", 0.6667, 0.1667, 0.3252], ["H", 0.8333, 0.5, 0.3252], ["H", 0.0, 0.8333, 0.3252], ["H", 1.0, 0.3333, 0.3252], ["Ga", 0.0011, 0.5096, 0.9991], ["Ga", 0.1682, 0.8395, 0.0001], ["Ga", 0.0065, 0.008, 0.0008], ["Ga", 0.1698, 0.3412, 0.0017], ["Ga", 0.3322, 0.6713, 0.9984], ["Ga", 0.3356, 0.1695, 0.0012], ["Ga", 0.5031, 0.5026, 0.9994], ["Ga", 0.6675, 0.8369, 0.0003], ["Ga", 0.5003, 0.0033, 0.0005], ["Ga", 0.666, 0.3352, 0.0002], ["Ga", 0.8364, 0.6752, 0.0005], ["Ga", 0.8371, 0.1702, 0.9991], ["N", 0.1684, 0.6728, 0.0132], ["N", 0.334, 0.0031, 0.0139], ["N", 0.1707, 0.174, 0.0141], ["N", 0.339, 0.5088, 0.0124], ["N", 0.4993, 0.8354, 0.0125], ["N", 0.5006, 0.3361, 0.0137], ["N", 0.6671, 0.6704, 0.0128], ["N", 0.8367, 0.0035, 0.013], ["N", 0.67, 0.1693, 0.0125], ["N", 0.8321, 0.5047, 0.0124], ["N", 0.0039, 0.8399, 0.0139], ["N", 0.0004, 0.3408, 0.0121], ["Ga", 0.1673, 0.6676, 0.0525], ["Ga", 0.3331, 0.0, 0.053], ["Ga", 0.1673, 0.1672, 0.0532], ["Ga", 0.335, 0.502, 0.0523], ["Ga", 0.4994, 0.833, 0.0523], ["Ga", 0.5, 0.3338, 0.0529], ["Ga", 0.6667, 0.667, 0.0525], ["Ga", 0.8339, 0.0004, 0.0525], ["Ga", 0.6673, 0.1669, 0.0524], ["Ga", 0.8334, 0.5007, 0.0523], ["Ga", 0.001, 0.8343, 0.053], ["Ga", 0.9996, 0.3344, 0.0523], ["N", 0.0, 0.5, 0.0658], ["N", 0.1667, 0.8333, 0.0658], ["N", 0.0, 0.0, 0.0658], ["N", 0.1667, 0.3333, 0.0658], ["N", 0.3333, 0.6667, 0.0658], ["N", 0.3333, 0.1667, 0.0658], ["N", 0.5, 0.5, 0.0658], ["N", 0.6667, 0.8333, 0.0658], ["N", 0.5, 0.0, 0.0658], ["N", 0.6667, 0.3333, 0.0658], ["N", 0.8333, 0.6667, 0.0658], ["N", 0.8333, 0.1667, 0.0658], ["Ga", 0.0, 0.5, 0.1055], ["Ga", 0.1667, 0.8333, 0.1055], ["Ga", 0.0, 0.0, 0.1055], ["Ga", 0.1667, 0.3333, 0.1055], ["Ga", 0.3333, 0.6667, 0.1055], ["Ga", 0.3333, 0.1667, 0.1055], ["Ga", 0.5, 0.5, 0.1055], ["Ga", 0.6667, 0.8333, 0.1055], ["Ga", 0.5, 0.0, 0.1055], ["Ga", 0.6667, 0.3333, 0.1055], ["Ga", 0.8333, 0.6667, 0.1055], ["Ga", 0.8333, 0.1667, 0.1055], ["N", 0.1667, 0.6667, 0.1185], ["N", 0.3333, 1.0, 0.1185], ["N", 0.1667, 0.1667, 0.1185], ["N", 0.3333, 0.5, 0.1185], ["N", 0.5, 0.8333, 0.1185], ["N", 0.5, 0.3333, 0.1185], ["N", 0.6667, 0.6667, 0.1185], ["N", 0.8333, 1.0, 0.1185], ["N", 0.6667, 0.1667, 0.1185], ["N", 0.8333, 0.5, 0.1185], ["N", 0.0, 0.8333, 0.1185], ["N", 1.0, 0.3333, 0.1185], ["Ga", 0.1667, 0.6667, 0.1583], ["Ga", 0.3333, 1.0, 0.1583], ["Ga", 0.1667, 0.1667, 0.1583], ["Ga", 0.3333, 0.5, 0.1583], ["Ga", 0.5, 0.8333, 0.1583], ["Ga", 0.5, 0.3333, 0.1583], ["Ga", 0.6667, 0.6667, 0.1583], ["Ga", 0.8333, 1.0, 0.1583], ["Ga", 0.6667, 0.1667, 0.1583], ["Ga", 0.8333, 0.5, 0.1583], ["Ga", 0.0, 0.8333, 0.1583], ["Ga", 1.0, 0.3333, 0.1583], ["N", 0.0, 0.5, 0.1713], ["N", 0.1667, 0.8333, 0.1713], ["N", 0.0, 0.0, 0.1713], ["N", 0.1667, 0.3333, 0.1713], ["N", 0.3333, 0.6667, 0.1713], ["N", 0.3333, 0.1667, 0.1713], ["N", 0.5, 0.5, 0.1713], ["N", 0.6667, 0.8333, 0.1713], ["N", 0.5, 0.0, 0.1713], ["N", 0.6667, 0.3333, 0.1713], ["N", 0.8333, 0.6667, 0.1713], ["N", 0.8333, 0.1667, 0.1713], ["Ga", 0.0, 0.5, 0.211], ["Ga", 0.1667, 0.8333, 0.211], ["Ga", 0.0, 0.0, 0.211], ["Ga", 0.1667, 0.3333, 0.211], ["Ga", 0.3333, 0.6667, 0.211], ["Ga", 0.3333, 0.1667, 0.211], ["Ga", 0.5, 0.5, 0.211], ["Ga", 0.6667, 0.8333, 0.211], ["Ga", 0.5, 0.0, 0.211], ["Ga", 0.6667, 0.3333, 0.211], ["Ga", 0.8333, 0.6667, 0.211], ["Ga", 0.8333, 0.1667, 0.211], ["N", 0.1667, 0.6667, 0.224], ["N", 0.3333, 1.0, 0.224], ["N", 0.1667, 0.1667, 0.224], ["N", 0.3333, 0.5, 0.224], ["N", 0.5, 0.8333, 0.224], ["N", 0.5, 0.3333, 0.224], ["N", 0.6667, 0.6667, 0.224], ["N", 0.8333, 1.0, 0.224], ["N", 0.6667, 0.1667, 0.224], ["N", 0.8333, 0.5, 0.224], ["N", 0.0, 0.8333, 0.224], ["N", 1.0, 0.3333, 0.224], ["H", 0.3333, 1.0, 0.2447], ["H", 0.1667, 0.1667, 0.2447], ["H", 0.3333, 0.5, 0.2447], ["H", 0.5, 0.8333, 0.2447], ["H", 0.6667, 0.6667, 0.2447], ["H", 0.6667, 0.1667, 0.2447], ["H", 0.8333, 0.5, 0.2447], ["H", 0.0, 0.8333, 0.2447], ["H", 1.0, 0.3333, 0.2447], ["O", 0.9709, 0.443, 0.7422], ["Nb", 0.1998, 0.2169, 0.9421], ["O", 0.1817, 0.0306, 0.9178], ["O", 0.7145, 0.8425, 0.6066], ["Nb", 0.5562, 0.3787, 0.938], ["O", 0.6472, 0.3268, 0.9631], ["O", 0.3026, 0.8532, 0.9192], ["Nb", 0.3305, 0.5079, 0.6319], ["O", 0.5066, 0.6487, 0.6519], ["O", 0.3059, 0.6537, 0.6073], ["O", 0.9722, 0.601, 0.7879], ["O", 0.4924, 0.0501, 0.6977], ["Nb", 0.1536, 0.3937, 0.836], ["O", 0.296, 0.6686, 0.9613], ["Nb", 0.7757, 0.9952, 0.9393], ["N", 0.202, 0.3514, 0.6075], ["O", 0.0764, 0.517, 0.8362], ["Nb", 0.5774, 0.953, 0.6855], ["O", 0.4532, 0.7677, 0.6993], ["O", 0.5083, 0.3249, 0.6956], ["O", 0.8651, 0.7396, 0.9649], ["O", 0.3115, 0.8142, 0.6574], ["Nb", 0.1583, 0.1329, 0.8831], ["Nb", 0.1617, 0.6765, 0.9398], ["O", 0.1974, 0.5061, 0.7107], ["N", 0.9672, 0.9396, 0.7112], ["O", 0.0863, 0.5546, 0.9098], ["Nb", 0.0608, 0.3358, 0.736], ["O", 0.2129, 0.5548, 0.655], ["O", 0.0281, 0.2179, 0.7067], ["O", 0.6748, 0.0254, 0.6501], ["Nb", 0.8737, 0.5438, 0.748], ["O", 0.1708, 0.7493, 0.7058], ["O", 0.322, 0.4947, 0.8173], ["O", 0.8707, 0.9069, 0.921], ["N", 0.9396, 0.1673, 0.756], ["Nb", 0.1856, 0.1922, 0.6279], ["O", 0.0152, 0.0091, 0.8664], ["O", 0.0675, 0.8298, 0.7562], ["N", 0.8908, 0.6429, 0.715], ["O", 0.5047, 0.5432, 0.6083], ["Mg", 0.6494, 0.1589, 0.8988], ["O", 0.0119, 0.5589, 0.9631], ["O", 0.7685, 0.3736, 0.816], ["O", 0.4873, 0.6464, 0.7768], ["O", 0.2998, 0.3564, 0.6532], ["O", 0.9993, 0.1276, 0.6511], ["Nb", 0.3669, 0.4367, 0.7825], ["Nb", 0.8912, 0.5124, 0.9023], ["O", 0.0167, 0.6569, 0.6528], ["Nb", 0.3942, 0.1434, 0.6841], ["N", 0.4661, 0.1101, 0.8113], ["Nb", 0.3588, 0.0182, 0.9376], ["Nb", 0.8621, 0.016, 0.7295], ["O", 0.6112, 0.6104, 0.7171], ["O", 0.822, 0.3303, 0.9063], ["O", 0.5295, 0.4913, 0.9625], ["O", 0.9983, 0.7182, 0.9192], ["Nb", 0.6712, 0.6717, 0.6366], ["O", 0.8476, 0.1519, 0.962], ["Nb", 0.6328, 0.6591, 0.7558], ["Mg", 0.8938, 0.0934, 0.7951], ["N", 0.7298, 0.026, 0.7065], ["Nb", 0.1827, 0.7092, 0.6301], ["O", 0.6632, 0.8558, 0.9631], ["Nb", 0.0747, 0.8517, 0.7193], ["Nb", 0.2611, 0.6639, 0.6901], ["O", 0.5265, 0.0478, 0.6043], ["Nb", 0.9233, 0.5405, 0.8257], ["Nb", 0.8634, 0.5133, 0.6323], ["O", 0.3052, 0.1408, 0.8582], ["O", 0.0044, 0.0412, 0.6064], ["O", 0.7994, 0.3405, 0.6506], ["O", 0.6917, 0.3398, 0.6062], ["O", 0.2264, 0.3896, 0.7576], ["O", 0.881, 0.5334, 0.8652], ["O", 0.5006, 0.16, 0.6512], ["O", 0.2995, 0.1575, 0.6062], ["O", 0.9179, 0.9305, 0.7931], ["Nb", 0.6893, 0.5156, 0.7], ["O", 0.79, 0.8501, 0.6532], ["O", 0.4683, 0.0025, 0.9639], ["O", 0.0805, 0.1952, 0.9135], ["O", 0.6486, 0.1518, 0.86], ["O", 0.0444, 0.0338, 0.9633], ["O", 0.7959, 0.6323, 0.6094], ["O", 0.2322, 0.1103, 0.6622], ["O", 0.1887, 0.3418, 0.9648], ["O", 0.7917, 0.6585, 0.7703], ["O", 0.5178, 0.4475, 0.7645], ["Nb", 0.9816, 0.8113, 0.7942], ["N", 0.0016, 0.5332, 0.6081], ["O", 0.9094, 0.7075, 0.8267], ["O", 0.184, 0.3126, 0.8659], ["O", 0.8092, 0.1431, 0.6076], ["O", 0.7102, 0.4955, 0.9161], ["O", 0.7068, 0.4099, 0.7348], ["O", 0.3348, 0.164, 0.963], ["O", 0.723, 0.0767, 0.8074], ["O", 0.4994, 0.1742, 0.9184], ["O", 0.3135, 0.2607, 0.8007], ["Mg", 0.079, 0.1025, 0.685], ["O", 0.7261, 0.8546, 0.7495], ["Nb", 0.9867, 0.8566, 0.9392], ["Nb", 0.8379, 0.0119, 0.6302], ["Nb", 0.6511, 0.1721, 0.824], ["O", 0.1663, 0.8544, 0.9614], ["O", 0.0381, 0.252, 0.8151], ["O", 0.668, 0.0103, 0.9143], ["O", 0.1886, 0.8385, 0.606], ["Nb", 0.309, 0.1109, 0.8205], ["N", 0.716, 0.561, 0.6621], ["Nb", 0.6457, 0.1779, 0.6293], ["O", 0.2474, 0.0283, 0.7101], ["O", 0.1628, 0.9333, 0.8084], ["O", 0.3657, 0.3216, 0.9213]]}, "structure_after_r2scan": {"lattice_angstrom": [[9.567, 5.524, 0.0], [-9.567, 5.524, 0.0], [0.0, 0.0, 49.229]], "sites_fractional": [["Ga", 0.0018, 0.5007, 0.5706], ["Ga", 0.1679, 0.8331, 0.5692], ["Ga", 0.0007, 0.0025, 0.5688], ["Ga", 0.1691, 0.3337, 0.5697], ["Ga", 0.3304, 0.6648, 0.5702], ["Ga", 0.3314, 0.1644, 0.569], ["Ga", 0.4997, 0.5013, 0.5704], ["Ga", 0.6707, 0.8322, 0.5698], ["Ga", 0.501, 0.0025, 0.5691], ["Ga", 0.6689, 0.3322, 0.5697], ["Ga", 0.8292, 0.6605, 0.5711], ["Ga", 0.8326, 0.1647, 0.57], ["N", 0.1671, 0.6666, 0.5562], ["N", 0.3335, 0.9996, 0.5564], ["N", 0.1669, 0.1668, 0.5557], ["N", 0.3349, 0.5017, 0.5565], ["N", 0.5012, 0.8327, 0.5585], ["N", 0.5007, 0.3335, 0.5581], ["N", 0.6671, 0.6648, 0.5568], ["N", 0.8333, 0.0001, 0.5563], ["N", 0.6691, 0.1672, 0.556], ["N", 0.8341, 0.4993, 0.5567], ["N", 0.9973, 0.831, 0.5585], ["N", 0.0001, 0.3321, 0.5578], ["Ga", 0.1667, 0.6663, 0.5171], ["Ga", 0.3334, 0.0, 0.5169], ["Ga", 0.1667, 0.1671, 0.5167], ["Ga", 0.3337, 0.5004, 0.5172], ["Ga", 0.5001, 0.8329, 0.5178], ["Ga", 0.5004, 0.3338, 0.5177], ["Ga", 0.6669, 0.6662, 0.5174], ["Ga", 0.8332, 0.0004, 0.517], ["Ga", 0.6675, 0.1671, 0.5169], ["Ga", 0.8337, 0.5002, 0.5174], ["Ga", 0.9991, 0.8325, 0.5178], ["Ga", 1.0, 0.3333, 0.5177], ["N", 0.0, 0.5, 0.5042], ["N", 0.1667, 0.8333, 0.5042], ["N", 0.0, 0.0, 0.5042], ["N", 0.1667, 0.3333, 0.5042], ["N", 0.3333, 0.6667, 0.5042], ["N", 0.3333, 0.1667, 0.5042], ["N", 0.5, 0.5, 0.5042], ["N", 0.6667, 0.8333, 0.5042], ["N", 0.5, 0.0, 0.5042], ["N", 0.6667, 0.3333, 0.5042], ["N", 0.8333, 0.6667, 0.5042], ["N", 0.8333, 0.1667, 0.5042], ["Ga", 0.0, 0.5, 0.4644], ["Ga", 0.1667, 0.8333, 0.4644], ["Ga", 0.0, 0.0, 0.4644], ["Ga", 0.1667, 0.3333, 0.4644], ["Ga", 0.3333, 0.6667, 0.4644], ["Ga", 0.3333, 0.1667, 0.4644], ["Ga", 0.5, 0.5, 0.4644], ["Ga", 0.6667, 0.8333, 0.4644], ["Ga", 0.5, 0.0, 0.4644], ["Ga", 0.6667, 0.3333, 0.4644], ["Ga", 0.8333, 0.6667, 0.4644], ["Ga", 0.8333, 0.1667, 0.4644], ["N", 0.1667, 0.6667, 0.4514], ["N", 0.3333, 1.0, 0.4514], ["N", 0.1667, 0.1667, 0.4514], ["N", 0.3333, 0.5, 0.4514], ["N", 0.5, 0.8333, 0.4514], ["N", 0.5, 0.3333, 0.4514], ["N", 0.6667, 0.6667, 0.4514], ["N", 0.8333, 1.0, 0.4514], ["N", 0.6667, 0.1667, 0.4514], ["N", 0.8333, 0.5, 0.4514], ["N", 0.0, 0.8333, 0.4514], ["N", 1.0, 0.3333, 0.4514], ["Ga", 0.1667, 0.6667, 0.4117], ["Ga", 0.3333, 1.0, 0.4117], ["Ga", 0.1667, 0.1667, 0.4117], ["Ga", 0.3333, 0.5, 0.4117], ["Ga", 0.5, 0.8333, 0.4117], ["Ga", 0.5, 0.3333, 0.4117], ["Ga", 0.6667, 0.6667, 0.4117], ["Ga", 0.8333, 1.0, 0.4117], ["Ga", 0.6667, 0.1667, 0.4117], ["Ga", 0.8333, 0.5, 0.4117], ["Ga", 0.0, 0.8333, 0.4117], ["Ga", 1.0, 0.3333, 0.4117], ["N", 0.0, 0.5, 0.3987], ["N", 0.1667, 0.8333, 0.3987], ["N", 0.0, 0.0, 0.3987], ["N", 0.1667, 0.3333, 0.3987], ["N", 0.3333, 0.6667, 0.3987], ["N", 0.3333, 0.1667, 0.3987], ["N", 0.5, 0.5, 0.3987], ["N", 0.6667, 0.8333, 0.3987], ["N", 0.5, 0.0, 0.3987], ["N", 0.6667, 0.3333, 0.3987], ["N", 0.8333, 0.6667, 0.3987], ["N", 0.8333, 0.1667, 0.3987], ["Ga", 0.0, 0.5, 0.3589], ["Ga", 0.1667, 0.8333, 0.3589], ["Ga", 0.0, 0.0, 0.3589], ["Ga", 0.1667, 0.3333, 0.3589], ["Ga", 0.3333, 0.6667, 0.3589], ["Ga", 0.3333, 0.1667, 0.3589], ["Ga", 0.5, 0.5, 0.3589], ["Ga", 0.6667, 0.8333, 0.3589], ["Ga", 0.5, 0.0, 0.3589], ["Ga", 0.6667, 0.3333, 0.3589], ["Ga", 0.8333, 0.6667, 0.3589], ["Ga", 0.8333, 0.1667, 0.3589], ["N", 0.1667, 0.6667, 0.3459], ["N", 0.3333, 1.0, 0.3459], ["N", 0.1667, 0.1667, 0.3459], ["N", 0.3333, 0.5, 0.3459], ["N", 0.5, 0.8333, 0.3459], ["N", 0.5, 0.3333, 0.3459], ["N", 0.6667, 0.6667, 0.3459], ["N", 0.8333, 1.0, 0.3459], ["N", 0.6667, 0.1667, 0.3459], ["N", 0.8333, 0.5, 0.3459], ["N", 0.0, 0.8333, 0.3459], ["N", 1.0, 0.3333, 0.3459], ["H", 0.3333, 1.0, 0.3252], ["H", 0.1667, 0.1667, 0.3252], ["H", 0.3333, 0.5, 0.3252], ["H", 0.5, 0.8333, 0.3252], ["H", 0.6667, 0.6667, 0.3252], ["H", 0.6667, 0.1667, 0.3252], ["H", 0.8333, 0.5, 0.3252], ["H", 0.0, 0.8333, 0.3252], ["H", 1.0, 0.3333, 0.3252], ["Ga", 0.9989, 0.5045, 0.9996], ["Ga", 0.1656, 0.8345, 0.0002], ["Ga", 0.0026, 0.0025, 0.0008], ["Ga", 0.1677, 0.3361, 0.0016], ["Ga", 0.3304, 0.6668, 0.9985], ["Ga", 0.3322, 0.1645, 0.0011], ["Ga", 0.5015, 0.4982, 0.9989], ["Ga", 0.6675, 0.8344, 0.0004], ["Ga", 0.4981, 0.9992, 0.0004], ["Ga", 0.6633, 0.3301, 1.0], ["Ga", 0.8334, 0.6694, 0.0011], ["Ga", 0.8363, 0.1664, 0.9991], ["N", 0.1668, 0.669, 0.0132], ["N", 0.3318, 0.999, 0.0137], ["N", 0.1678, 0.1686, 0.0139], ["N", 0.3371, 0.5039, 0.0121], ["N", 0.4981, 0.8318, 0.0123], ["N", 0.498, 0.3316, 0.0134], ["N", 0.6646, 0.6661, 0.0128], ["N", 0.8353, 0.0005, 0.0135], ["N", 0.668, 0.1651, 0.0123], ["N", 0.8296, 0.4993, 0.0125], ["N", 0.0016, 0.8356, 0.0138], ["N", 0.9997, 0.3371, 0.0124], ["Ga", 0.167, 0.6672, 0.0525], ["Ga", 0.3328, 0.9996, 0.053], ["Ga", 0.1668, 0.1666, 0.0531], ["Ga", 0.3347, 0.5014, 0.0522], ["Ga", 0.4993, 0.8327, 0.0522], ["Ga", 0.4997, 0.3333, 0.0527], ["Ga", 0.666, 0.6664, 0.0525], ["Ga", 0.8338, 0.0002, 0.0527], ["Ga", 0.667, 0.1664, 0.0523], ["Ga", 0.8328, 0.4998, 0.0524], ["Ga", 0.0008, 0.834, 0.053], ["Ga", 0.9995, 0.3339, 0.0524], ["N", 0.0, 0.5, 0.0658], ["N", 0.1667, 0.8333, 0.0658], ["N", 0.0, 0.0, 0.0658], ["N", 0.1667, 0.3333, 0.0658], ["N", 0.3333, 0.6667, 0.0658], ["N", 0.3333, 0.1667, 0.0658], ["N", 0.5, 0.5, 0.0658], ["N", 0.6667, 0.8333, 0.0658], ["N", 0.5, 0.0, 0.0658], ["N", 0.6667, 0.3333, 0.0658], ["N", 0.8333, 0.6667, 0.0658], ["N", 0.8333, 0.1667, 0.0658], ["Ga", 0.0, 0.5, 0.1055], ["Ga", 0.1667, 0.8333, 0.1055], ["Ga", 0.0, 0.0, 0.1055], ["Ga", 0.1667, 0.3333, 0.1055], ["Ga", 0.3333, 0.6667, 0.1055], ["Ga", 0.3333, 0.1667, 0.1055], ["Ga", 0.5, 0.5, 0.1055], ["Ga", 0.6667, 0.8333, 0.1055], ["Ga", 0.5, 0.0, 0.1055], ["Ga", 0.6667, 0.3333, 0.1055], ["Ga", 0.8333, 0.6667, 0.1055], ["Ga", 0.8333, 0.1667, 0.1055], ["N", 0.1667, 0.6667, 0.1185], ["N", 0.3333, 1.0, 0.1185], ["N", 0.1667, 0.1667, 0.1185], ["N", 0.3333, 0.5, 0.1185], ["N", 0.5, 0.8333, 0.1185], ["N", 0.5, 0.3333, 0.1185], ["N", 0.6667, 0.6667, 0.1185], ["N", 0.8333, 1.0, 0.1185], ["N", 0.6667, 0.1667, 0.1185], ["N", 0.8333, 0.5, 0.1185], ["N", 0.0, 0.8333, 0.1185], ["N", 1.0, 0.3333, 0.1185], ["Ga", 0.1667, 0.6667, 0.1583], ["Ga", 0.3333, 1.0, 0.1583], ["Ga", 0.1667, 0.1667, 0.1583], ["Ga", 0.3333, 0.5, 0.1583], ["Ga", 0.5, 0.8333, 0.1583], ["Ga", 0.5, 0.3333, 0.1583], ["Ga", 0.6667, 0.6667, 0.1583], ["Ga", 0.8333, 1.0, 0.1583], ["Ga", 0.6667, 0.1667, 0.1583], ["Ga", 0.8333, 0.5, 0.1583], ["Ga", 0.0, 0.8333, 0.1583], ["Ga", 1.0, 0.3333, 0.1583], ["N", 0.0, 0.5, 0.1713], ["N", 0.1667, 0.8333, 0.1713], ["N", 0.0, 0.0, 0.1713], ["N", 0.1667, 0.3333, 0.1713], ["N", 0.3333, 0.6667, 0.1713], ["N", 0.3333, 0.1667, 0.1713], ["N", 0.5, 0.5, 0.1713], ["N", 0.6667, 0.8333, 0.1713], ["N", 0.5, 0.0, 0.1713], ["N", 0.6667, 0.3333, 0.1713], ["N", 0.8333, 0.6667, 0.1713], ["N", 0.8333, 0.1667, 0.1713], ["Ga", 0.0, 0.5, 0.211], ["Ga", 0.1667, 0.8333, 0.211], ["Ga", 0.0, 0.0, 0.211], ["Ga", 0.1667, 0.3333, 0.211], ["Ga", 0.3333, 0.6667, 0.211], ["Ga", 0.3333, 0.1667, 0.211], ["Ga", 0.5, 0.5, 0.211], ["Ga", 0.6667, 0.8333, 0.211], ["Ga", 0.5, 0.0, 0.211], ["Ga", 0.6667, 0.3333, 0.211], ["Ga", 0.8333, 0.6667, 0.211], ["Ga", 0.8333, 0.1667, 0.211], ["N", 0.1667, 0.6667, 0.224], ["N", 0.3333, 1.0, 0.224], ["N", 0.1667, 0.1667, 0.224], ["N", 0.3333, 0.5, 0.224], ["N", 0.5, 0.8333, 0.224], ["N", 0.5, 0.3333, 0.224], ["N", 0.6667, 0.6667, 0.224], ["N", 0.8333, 1.0, 0.224], ["N", 0.6667, 0.1667, 0.224], ["N", 0.8333, 0.5, 0.224], ["N", 0.0, 0.8333, 0.224], ["N", 1.0, 0.3333, 0.224], ["H", 0.3333, 1.0, 0.2447], ["H", 0.1667, 0.1667, 0.2447], ["H", 0.3333, 0.5, 0.2447], ["H", 0.5, 0.8333, 0.2447], ["H", 0.6667, 0.6667, 0.2447], ["H", 0.6667, 0.1667, 0.2447], ["H", 0.8333, 0.5, 0.2447], ["H", 0.0, 0.8333, 0.2447], ["H", 1.0, 0.3333, 0.2447], ["O", 0.9583, 0.4145, 0.7399], ["Nb", 0.1877, 0.1995, 0.9415], ["O", 0.1682, 0.0097, 0.9181], ["O", 0.7158, 0.8329, 0.6064], ["Nb", 0.546, 0.363, 0.9377], ["O", 0.6344, 0.3103, 0.9631], ["O", 0.2929, 0.8368, 0.9193], ["Nb", 0.3285, 0.4987, 0.6317], ["O", 0.5065, 0.6427, 0.6508], ["O", 0.3036, 0.646, 0.608], ["O", 0.9401, 0.5566, 0.7867], ["O", 0.455, 0.0081, 0.7061], ["Nb", 0.1361, 0.3533, 0.8341], ["O", 0.2919, 0.6558, 0.9614], ["Nb", 0.7945, 0.9934, 0.9397], ["N", 0.1992, 0.3433, 0.6076], ["O", 0.0458, 0.4646, 0.8321], ["Nb", 0.5537, 0.9473, 0.6841], ["O", 0.4493, 0.7566, 0.6972], ["O", 0.5011, 0.2946, 0.6945], ["O", 0.8573, 0.7172, 0.965], ["O", 0.3078, 0.8078, 0.658], ["Nb", 0.1267, 0.0958, 0.8828], ["Nb", 0.1557, 0.659, 0.9398], ["O", 0.1966, 0.4902, 0.7123], ["N", 0.9439, 0.9077, 0.7107], ["O", 0.0804, 0.5341, 0.9103], ["Nb", 0.048, 0.3048, 0.7353], ["O", 0.2095, 0.5456, 0.6556], ["O", 0.0248, 0.1903, 0.7063], ["O", 0.6857, 0.0066, 0.6495], ["Nb", 0.8631, 0.5148, 0.7464], ["O", 0.1613, 0.7287, 0.7056], ["O", 0.308, 0.4532, 0.8171], ["O", 0.8638, 0.8796, 0.9204], ["N", 0.9156, 0.1372, 0.7545], ["Nb", 0.1853, 0.1834, 0.6283], ["O", 0.9805, 0.9701, 0.8674], ["O", 0.0386, 0.7849, 0.7549], ["N", 0.8761, 0.6131, 0.7127], ["O", 0.5009, 0.5294, 0.6079], ["Mg", 0.6437, 0.1404, 0.9015], ["O", 0.0067, 0.5442, 0.9632], ["O", 0.7321, 0.3362, 0.8179], ["O", 0.477, 0.6113, 0.778], ["O", 0.2967, 0.3489, 0.6535], ["O", 0.0052, 0.1041, 0.6527], ["Nb", 0.3553, 0.3982, 0.7815], ["Nb", 0.8842, 0.4905, 0.9027], ["O", 0.0103, 0.6472, 0.6525], ["Nb", 0.3876, 0.111, 0.6851], ["N", 0.4384, 0.0529, 0.8159], ["Nb", 0.347, 0.0016, 0.9378], ["Nb", 0.8388, 0.9911, 0.7268], ["O", 0.5952, 0.5816, 0.7148], ["O", 0.8157, 0.3112, 0.9094], ["O", 0.5219, 0.4783, 0.962], ["O", 0.9879, 0.6936, 0.919], ["Nb", 0.6667, 0.6538, 0.6358], ["O", 0.8505, 0.1489, 0.9625], ["Nb", 0.6149, 0.6327, 0.7539], ["Mg", 0.8743, 0.0584, 0.7938], ["N", 0.713, 0.0129, 0.704], ["Nb", 0.1798, 0.7013, 0.6311], ["O", 0.6789, 0.8553, 0.9634], ["Nb", 0.0479, 0.817, 0.7181], ["Nb", 0.2551, 0.6439, 0.691], ["O", 0.5241, 0.042, 0.6055], ["Nb", 0.8964, 0.4992, 0.8253], ["Nb", 0.8605, 0.5, 0.6318], ["O", 0.2676, 0.0987, 0.8573], ["O", 0.0051, 0.0366, 0.6061], ["O", 0.7968, 0.3268, 0.6511], ["O", 0.6912, 0.3245, 0.6071], ["O", 0.2055, 0.3511, 0.7587], ["O", 0.873, 0.5004, 0.8651], ["O", 0.5215, 0.0992, 0.6593], ["O", 0.2983, 0.1504, 0.6059], ["O", 0.888, 0.8891, 0.7923], ["Nb", 0.6758, 0.489, 0.6986], ["O", 0.8011, 0.8301, 0.6523], ["O", 0.458, 0.9883, 0.9639], ["O", 0.0541, 0.1634, 0.9144], ["O", 0.6359, 0.1242, 0.8627], ["O", 0.0249, 0.0154, 0.9628], ["O", 0.7935, 0.6177, 0.6088], ["O", 0.2482, 0.102, 0.6598], ["O", 0.1811, 0.3242, 0.9647], ["O", 0.7687, 0.6272, 0.7686], ["O", 0.4953, 0.4159, 0.7592], ["Nb", 0.9537, 0.772, 0.7932], ["N", 0.0, 0.5192, 0.6084], ["O", 0.887, 0.6693, 0.8259], ["O", 0.1531, 0.2737, 0.8658], ["O", 0.8102, 0.1358, 0.6082], ["O", 0.6997, 0.474, 0.9155], ["O", 0.6945, 0.3838, 0.7342], ["O", 0.3198, 0.1462, 0.963], ["O", 0.7159, 0.0527, 0.8104], ["O", 0.4882, 0.1569, 0.9186], ["O", 0.318, 0.2273, 0.7991], ["Mg", 0.0905, 0.076, 0.6867], ["O", 0.7022, 0.8266, 0.7464], ["Nb", 0.9779, 0.8334, 0.9393], ["Nb", 0.8396, 0.9906, 0.6317], ["Nb", 0.6305, 0.135, 0.8267], ["O", 0.1583, 0.8393, 0.9615], ["O", 0.0353, 0.2079, 0.8127], ["O", 0.6787, 0.0003, 0.9157], ["O", 0.1842, 0.8275, 0.6064], ["Nb", 0.2851, 0.0685, 0.8202], ["N", 0.7002, 0.5357, 0.6606], ["Nb", 0.6616, 0.1602, 0.6295], ["O", 0.2165, 0.0072, 0.7072], ["O", 0.1365, 0.8967, 0.8063], ["O", 0.3526, 0.3044, 0.9212]]}, "definitions": "The barrier for holes is the channel's valence edge less the insulator's, and that for electrons is the insulator's conduction edge less the channel's. By our own rule, the glass's valence edge passes over one filled level for every 20 anions, which in oxides usually puts it 0.2 to 0.7 eV under the highest, and with nitrogen can put it further. Its conduction edge passes over up to as many empty levels that are spread over fewer than ten atoms.", "run_times": ["r²SCAN and HSE06 on the channel's crystal (4 atoms): 11 s on 16 vCPUs (Intel Xeon).", "melt, quench and vibrations of the glass with PET-MAD, 6 runs (97 atoms): 2,249 to 3,621 s each on 4 vCPUs (AMD EPYC).", "r²SCAN relaxation of the glass in the DFT code, 6 runs (97 atoms): 188 to 632 s each on 16 vCPUs (Intel Xeon).", "levels of the glass in the DFT code, once with HSE06 and twice with dielectric-dependent PBE0, 6 runs (97 atoms): 363 to 1,350 s each on 16 vCPUs (Intel Xeon).", "melt and quench of the insulator on the channel with PET-MAD, 10 runs (284 atoms): 697 to 2,693 s each on 16 vCPUs (AMD EPYC, Intel Xeon).", "r²SCAN relaxation of the stack in the DFT code, 10 runs (374 atoms): 374 to 1,761 s each on 16 vCPUs (Intel Xeon)."]}